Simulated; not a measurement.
{"material": "amorphous Y₂O₃ on Si₃Ge", "family": "amorphous insulators on silicon, germanium and other cubic channels", "design": {"channel": "Si3Ge", "host": "Y", "guest": null, "share": 0.3, "nitrogen": 0}, "what": "one periodic stack of amorphous Y₂O₃ and Si₃Ge(001), with two interfaces", "formula": "Y44Ge24O82Si64", "method": "A stack is periodic, with two abrupt interfaces on Si₃Ge(001), and has no native oxide, interlayer, hydrogen or fixed charge. The insulator has just enough extra anions to take the electrons of the faces' cut bonds. The channel is an unstrained, ordered cell of eight atoms, and not a random alloy. The insulator was melted and quenched between the faces by the learned potential PET-MAD, with every mass set to 25 u, under restraints that keep the channel whole, its back bonds free of anions, the anions apart and the film unpolarised. Then r²SCAN relaxed it for up to about eight steps at one k-point, with the channel's inner planes held, and lined up the two sides by the potentials at their atoms. The insulator's edges are medians over 6 cells of the glass alone, which PET-MAD quenched and r²SCAN relaxed. They are from PBE0 with 1/ε∞ of exact exchange, in one snapshot of PET-MAD's zero-point and 300 K vibrations. The channel's edges are HSE06's at r²SCAN's lattice, with the valence edge raised as spin–orbit coupling raises r²SCAN's. The code is our DFT code, but for the channel's lattice and spin–orbit shift and the glass's ε∞, which are VASP's.", "check_against_measurements": {"summary": "This method failed its check, against internal photoemission from one group on 12 channels and photoemission from seven groups on silicon. Between channels, a change in the insulator's conduction edge over the channel's valence edge was 0.68 eV off (root mean square), where 0.5 was allowed and predicting no change gives 0.70. A change of insulator was 0.69 eV off for electrons, against 0.64, and 0.87 for holes, against 0.92. Without silica, both were about twice as far off as predicting no change. Against internal photoemission, the conduction edges of insulators other than silica lay 0.5 eV too low on silicon, on average, and 0.5 eV too high on germanium. Barriers for holes were 0.7 eV too high on average, and Al₂O₃'s and HfO₂'s on silicon 0.9 to 2.3 eV too high. Nine of the alloy channels weren't compared, SiGe among them. The channel's gap, which the barrier for electrons subtracts, is unchecked, as are the density, the permittivity and the bonds.", "properties": {}}, "caveats": ["The potential feels no long-range field, and it sets where the ions near the interface end up, and so the interface's dipole. Melting eight pairs again in r²SCAN moved their mean barriers by up to 0.7 eV, and the standard errors leave that out.", "A stack has a gap if r²SCAN gives it over 0.3 eV at its one k-point. The others are averaged in, and the mean is unsound if they are the majority.", "By our own rule, a cell is partly crystallised if its cations' strongest Bragg peak is over half a perfect crystal's. Glassy ones have 0.15 to 0.4 of it, and some lie between.", "The hybrid's gaps of these glasses can miss those of real films by about 2 eV either way. Silica's is 9.9 eV against a measured 8.9 (Afanas'ev and Stesmans, 2000)."], "against_photoemission": "This very pair wasn't compared. In the check's Y₂O₃ on Si, the insulator's conduction edge over the channel's valence edge is 0.13 eV below the median of 2 series of measurements (whose values span 0.4 eV), and the barrier for holes is 0.14 eV below the median of 2 series of measurements (whose values span 0.8 eV). This design may miss by another amount.", "this_stack": {"electron_barrier_ev": 2.298, "hole_barrier_ev": 2.25, "r2scan_gap_at_one_k_point_ev": 1.182}, "mean_of_all_stacks": {"electron_barrier_ev": 1.724, "hole_barrier_ev": 2.824, "percent_with_a_gap": 100.0}, "partly_crystallised": false, "strongest_bragg_peak_of_the_cations": 0.363, "mean_atom_of_the_channel_faces": {"bonds_to_insulator_anions": 1.938, "bonds_to_insulator_cations": 0.0, "bonds_along_the_face": 0.125, "share_with_under_four_bonds": 0.0}, "largest_force_left_ev_angstrom": 0.078, "quench_ps": 13.8, "structure_from_learned_potential": {"lattice_angstrom": [[10.99, 0.0, 0.0], [0.0, 10.99, 0.0], [0.0, 0.0, 30.799]], "sites_fractional": [["Si", 0.9813, 0.9851, 0.4521], ["Si", 0.2842, 0.2649, 0.4487], ["Si", 0.0162, 0.5242, 0.4458], ["Si", 0.2256, 0.7249, 0.4466], ["Si", 0.5147, 0.022, 0.447], ["Si", 0.7205, 0.2337, 0.4433], ["Si", 0.4749, 0.4846, 0.448], ["Si", 0.779, 0.7726, 0.4495], ["Ge", 0.1253, 0.3686, 0.4069], ["Si", 0.3817, 0.1295, 0.4006], ["Ge", 0.1174, 0.8732, 0.4046], ["Si", 0.3704, 0.6235, 0.4027], ["Ge", 0.6151, 0.3775, 0.4006], ["Si", 0.8763, 0.1265, 0.4055], ["Ge", 0.6233, 0.8701, 0.4063], ["Si", 0.8807, 0.6348, 0.4016], ["Si", 0.9995, 0.2486, 0.3593], ["Ge", 0.2496, 0.0001, 0.3586], ["Si", 0.001, 0.7525, 0.3556], ["Ge", 0.247, 0.4965, 0.3575], ["Si", 0.499, 0.2505, 0.3545], ["Ge", 0.7503, 0.9998, 0.3587], ["Si", 0.4985, 0.7479, 0.3589], ["Ge", 0.752, 0.5039, 0.3577], ["Si", 0.1236, 0.1264, 0.3122], ["Si", 0.3764, 0.3736, 0.3122], ["Si", 0.1236, 0.6264, 0.3122], ["Si", 0.3764, 0.8736, 0.3122], ["Si", 0.6236, 0.1264, 0.3122], ["Si", 0.8764, 0.3736, 0.3122], ["Si", 0.6236, 0.6264, 0.3122], ["Si", 0.8764, 0.8736, 0.3122], ["Si", 0.9986, 0.0014, 0.2686], ["Si", 0.2514, 0.2486, 0.2686], ["Si", 0.9986, 0.5014, 0.2686], ["Si", 0.2514, 0.7486, 0.2686], ["Si", 0.4986, 0.0014, 0.2686], ["Si", 0.7514, 0.2486, 0.2686], ["Si", 0.4986, 0.5014, 0.2686], ["Si", 0.7514, 0.7486, 0.2686], ["Ge", 0.1236, 0.3736, 0.224], ["Si", 0.3764, 0.1264, 0.224], ["Ge", 0.1236, 0.8736, 0.224], ["Si", 0.3764, 0.6264, 0.224], ["Ge", 0.6236, 0.3736, 0.224], ["Si", 0.8764, 0.1264, 0.224], ["Ge", 0.6236, 0.8736, 0.224], ["Si", 0.8764, 0.6264, 0.224], ["Si", 0.9986, 0.2486, 0.1784], ["Ge", 0.2514, 0.0014, 0.1784], ["Si", 0.9986, 0.7486, 0.1784], ["Ge", 0.2514, 0.5014, 0.1784], ["Si", 0.4986, 0.2486, 0.1784], ["Ge", 0.7514, 0.0014, 0.1784], ["Si", 0.4986, 0.7486, 0.1784], ["Ge", 0.7514, 0.5014, 0.1784], ["Si", 0.1236, 0.1264, 0.1338], ["Si", 0.3764, 0.3736, 0.1338], ["Si", 0.1236, 0.6264, 0.1338], ["Si", 0.3764, 0.8736, 0.1338], ["Si", 0.6236, 0.1264, 0.1338], ["Si", 0.8764, 0.3736, 0.1338], ["Si", 0.6236, 0.6264, 0.1338], ["Si", 0.8764, 0.8736, 0.1338], ["Si", 0.9966, 0.0043, 0.0875], ["Si", 0.2557, 0.2489, 0.0888], ["Si", 0.9969, 0.4991, 0.0889], ["Si", 0.2501, 0.7523, 0.092], ["Si", 0.4942, 0.0069, 0.0906], ["Si", 0.7518, 0.2498, 0.0905], ["Si", 0.4969, 0.504, 0.0887], ["Si", 0.7522, 0.7495, 0.0886], ["Ge", 0.1396, 0.3839, 0.0435], ["Si", 0.3851, 0.1354, 0.0419], ["Ge", 0.1284, 0.8743, 0.0454], ["Si", 0.3719, 0.6357, 0.0459], ["Ge", 0.628, 0.3763, 0.046], ["Si", 0.8698, 0.1312, 0.0425], ["Ge", 0.6144, 0.8755, 0.0479], ["Si", 0.8841, 0.6311, 0.0429], ["Si", 0.951, 0.2527, 0.9859], ["Ge", 0.2672, 0.9929, 0.9989], ["Si", 0.0474, 0.715, 0.0014], ["Ge", 0.2141, 0.5547, 0.001], ["Si", 0.5311, 0.2416, 0.9974], ["Ge", 0.725, 0.0115, 0.0013], ["Si", 0.4749, 0.7769, 0.0021], ["Ge", 0.7651, 0.492, 0.998], ["Y", 0.9976, 0.1529, 0.5594], ["O", 0.8028, 0.1986, 0.5659], ["O", 0.5325, 0.4436, 0.8697], ["O", 0.9993, 0.8734, 0.7818], ["Y", 0.4215, 0.6855, 0.5344], ["O", 0.6043, 0.4263, 0.6473], ["O", 0.1464, 0.0622, 0.6971], ["O", 0.4145, 0.0711, 0.6494], ["O", 0.057, 0.3631, 0.8765], ["O", 0.4922, 0.3253, 0.9567], ["Y", 0.8571, 0.4066, 0.8947], ["Y", 0.8426, 0.8302, 0.5503], ["O", 0.2964, 0.9176, 0.8735], ["O", 0.7412, 0.2449, 0.8829], ["Y", 0.5448, 0.2124, 0.8939], ["O", 0.3467, 0.2077, 0.8811], ["Y", 0.6014, 0.1022, 0.7111], ["O", 0.2554, 0.1947, 0.4935], ["Y", 0.4835, 0.2636, 0.6347], ["O", 0.4775, 0.2718, 0.7065], ["O", 0.2834, 0.7873, 0.4897], ["O", 0.3366, 0.8758, 0.5755], ["O", 0.4634, 0.8606, 0.8163], ["Y", 0.644, 0.5724, 0.8203], ["O", 0.0228, 0.0396, 0.8813], ["Y", 0.633, 0.1402, 0.5375], ["O", 0.5057, 0.6942, 0.5997], ["O", 0.6678, 0.9647, 0.5703], ["O", 0.1351, 0.564, 0.6189], ["O", 0.6225, 0.1335, 0.9775], ["Y", 0.8002, 0.0201, 0.6296], ["O", 0.4571, 0.9961, 0.4942], ["Y", 0.2434, 0.561, 0.7503], ["O", 0.7983, 0.7676, 0.6169], ["Y", 0.9921, 0.0479, 0.8122], ["Y", 0.2831, 0.2895, 0.5595], ["O", 0.6292, 0.1184, 0.4598], ["O", 0.0399, 0.365, 0.711], ["O", 0.9867, 0.6998, 0.5587], ["Y", 0.3082, 0.6734, 0.6377], ["O", 0.7448, 0.7083, 0.4955], ["O", 0.351, 0.5531, 0.6907], ["O", 0.7399, 0.4904, 0.573], ["Y", 0.1191, 0.8829, 0.9044], ["O", 0.525, 0.2032, 0.8205], ["O", 0.379, 0.6699, 0.8915], ["Y", 0.6757, 0.6089, 0.6274], ["O", 0.7991, 0.4452, 0.8276], ["O", 0.8784, 0.3831, 0.9783], ["O", 0.5993, 0.4142, 0.7771], ["Y", 0.8006, 0.7325, 0.919], ["O", 0.2461, 0.7674, 0.7563], ["Y", 0.1536, 0.1894, 0.8986], ["O", 0.7793, 0.9317, 0.9554], ["O", 0.2701, 0.3511, 0.762], ["Y", 0.2372, 0.9882, 0.6331], ["O", 0.7347, 0.3024, 0.4892], ["Y", 0.7799, 0.3333, 0.6196], ["Y", 0.764, 0.8148, 0.7167], ["Y", 0.7451, 0.4992, 0.5071], ["O", 0.9431, 0.975, 0.582], ["O", 0.5374, 0.5484, 0.4902], ["O", 0.4789, 0.2382, 0.5629], ["O", 0.7624, 0.7188, 0.7882], ["Y", 0.0923, 0.3524, 0.8006], ["O", 0.0914, 0.2836, 0.9992], ["Y", 0.3128, 0.7269, 0.829], ["O", 0.5431, 0.7165, 0.961], ["O", 0.7942, 0.0613, 0.825], ["O", 0.9507, 0.2242, 0.7821], ["O", 0.0174, 0.7597, 0.9523], ["Y", 0.2955, 0.197, 0.7158], ["O", 0.9286, 0.5962, 0.8874], ["Y", 0.2647, 0.9842, 0.5194], ["O", 0.6295, 0.9276, 0.7532], ["Y", 0.3645, 0.0646, 0.8262], ["O", 0.1279, 0.6176, 0.4645], ["O", 0.239, 0.5043, 0.8306], ["O", 0.7178, 0.5334, 0.9444], ["Y", 0.142, 0.5482, 0.8898], ["O", 0.3835, 0.8791, 0.9781], ["O", 0.0502, 0.0308, 0.4953], ["Y", 0.4306, 0.8589, 0.7411], ["O", 0.6861, 0.6206, 0.7014], ["Y", 0.0805, 0.8686, 0.7179], ["O", 0.9468, 0.1903, 0.9392], ["O", 0.9473, 0.7095, 0.7046], ["Y", 0.8179, 0.059, 0.8979], ["O", 0.3852, 0.0493, 0.7514], ["O", 0.2645, 0.5106, 0.9479], ["O", 0.9482, 0.4885, 0.4908], ["Y", 0.6764, 0.8921, 0.8233], ["O", 0.3769, 0.3782, 0.463], ["O", 0.2766, 0.2987, 0.6338], ["Y", 0.7313, 0.2598, 0.8026], ["O", 0.0878, 0.3491, 0.5649], ["O", 0.666, 0.1717, 0.6421], ["Y", 0.9506, 0.7079, 0.8198], ["Y", 0.5159, 0.9037, 0.6192], ["O", 0.8935, 0.4962, 0.6494], ["O", 0.3002, 0.5498, 0.55], ["Y", 0.9439, 0.1761, 0.7105], ["Y", 0.4173, 0.3836, 0.8148], ["O", 0.0342, 0.5493, 0.7756], ["O", 0.1452, 0.8094, 0.6507], ["O", 0.8732, 0.8839, 0.4679], ["O", 0.1978, 0.1008, 0.5732], ["O", 0.1722, 0.1544, 0.822], ["Y", 0.4809, 0.5335, 0.928], ["O", 0.6377, 0.7277, 0.8744], ["O", 0.8956, 0.9752, 0.6956], ["O", 0.6526, 0.9292, 0.6689], ["O", 0.7527, 0.2144, 0.7304], ["O", 0.8616, 0.8503, 0.8685], ["Y", 0.8973, 0.5234, 0.7218], ["Y", 0.088, 0.3787, 0.6412], ["Y", 0.1002, 0.5479, 0.5444], ["O", 0.1938, 0.0339, 0.9508], ["O", 0.1263, 0.7297, 0.8581], ["O", 0.4319, 0.5872, 0.7822], ["O", 0.5913, 0.0073, 0.8852], ["Y", 0.5332, 0.4763, 0.7145], ["Y", 0.9856, 0.6926, 0.6319], ["O", 0.3913, 0.8293, 0.6711], ["Y", 0.4776, 0.8457, 0.9024], ["O", 0.9476, 0.2182, 0.6375]]}, "structure_after_r2scan": {"lattice_angstrom": [[10.99, 0.0, 0.0], [0.0, 10.99, 0.0], [0.0, 0.0, 30.799]], "sites_fractional": [["Si", 0.9801, 0.9818, 0.4512], ["Si", 0.2833, 0.2638, 0.4489], ["Si", 0.0164, 0.5242, 0.4461], ["Si", 0.2259, 0.7232, 0.4456], ["Si", 0.5147, 0.022, 0.4461], ["Si", 0.72, 0.2327, 0.4436], ["Si", 0.4732, 0.4836, 0.4481], ["Si", 0.7787, 0.7703, 0.4488], ["Ge", 0.1232, 0.3668, 0.4075], ["Si", 0.3814, 0.1303, 0.4004], ["Ge", 0.1169, 0.8717, 0.4042], ["Si", 0.3711, 0.6226, 0.4023], ["Ge", 0.6144, 0.3761, 0.4011], ["Si", 0.8762, 0.1263, 0.4059], ["Ge", 0.6216, 0.8679, 0.4065], ["Si", 0.8816, 0.6337, 0.4013], ["Si", 0.9987, 0.2476, 0.3588], ["Ge", 0.2496, 0.0, 0.3583], ["Si", 0.0007, 0.7519, 0.355], ["Ge", 0.2464, 0.4951, 0.3576], ["Si", 0.4988, 0.2505, 0.3542], ["Ge", 0.7498, 0.9992, 0.3589], ["Si", 0.4981, 0.747, 0.3582], ["Ge", 0.7514, 0.5029, 0.3578], ["Si", 0.1236, 0.1264, 0.3122], ["Si", 0.3764, 0.3736, 0.3122], ["Si", 0.1236, 0.6264, 0.3122], ["Si", 0.3764, 0.8736, 0.3122], ["Si", 0.6236, 0.1264, 0.3122], ["Si", 0.8764, 0.3736, 0.3122], ["Si", 0.6236, 0.6264, 0.3122], ["Si", 0.8764, 0.8736, 0.3122], ["Si", 0.9986, 0.0014, 0.2686], ["Si", 0.2514, 0.2486, 0.2686], ["Si", 0.9986, 0.5014, 0.2686], ["Si", 0.2514, 0.7486, 0.2686], ["Si", 0.4986, 0.0014, 0.2686], ["Si", 0.7514, 0.2486, 0.2686], ["Si", 0.4986, 0.5014, 0.2686], ["Si", 0.7514, 0.7486, 0.2686], ["Ge", 0.1236, 0.3736, 0.224], ["Si", 0.3764, 0.1264, 0.224], ["Ge", 0.1236, 0.8736, 0.224], ["Si", 0.3764, 0.6264, 0.224], ["Ge", 0.6236, 0.3736, 0.224], ["Si", 0.8764, 0.1264, 0.224], ["Ge", 0.6236, 0.8736, 0.224], ["Si", 0.8764, 0.6264, 0.224], ["Si", 0.9986, 0.2486, 0.1784], ["Ge", 0.2514, 0.0014, 0.1784], ["Si", 0.9986, 0.7486, 0.1784], ["Ge", 0.2514, 0.5014, 0.1784], ["Si", 0.4986, 0.2486, 0.1784], ["Ge", 0.7514, 0.0014, 0.1784], ["Si", 0.4986, 0.7486, 0.1784], ["Ge", 0.7514, 0.5014, 0.1784], ["Si", 0.1236, 0.1264, 0.1338], ["Si", 0.3764, 0.3736, 0.1338], ["Si", 0.1236, 0.6264, 0.1338], ["Si", 0.3764, 0.8736, 0.1338], ["Si", 0.6236, 0.1264, 0.1338], ["Si", 0.8764, 0.3736, 0.1338], ["Si", 0.6236, 0.6264, 0.1338], ["Si", 0.8764, 0.8736, 0.1338], ["Si", 0.9979, 0.0024, 0.0877], ["Si", 0.2565, 0.247, 0.0887], ["Si", 0.9975, 0.4958, 0.0886], ["Si", 0.2507, 0.7513, 0.0919], ["Si", 0.4963, 0.0042, 0.0904], ["Si", 0.7525, 0.2484, 0.0905], ["Si", 0.4987, 0.5017, 0.0888], ["Si", 0.753, 0.748, 0.0887], ["Ge", 0.1405, 0.3805, 0.0436], ["Si", 0.385, 0.1316, 0.0416], ["Ge", 0.1273, 0.8714, 0.0449], ["Si", 0.3726, 0.632, 0.0465], ["Ge", 0.6278, 0.3733, 0.0455], ["Si", 0.8714, 0.1284, 0.0429], ["Ge", 0.6162, 0.8721, 0.0476], ["Si", 0.8833, 0.6278, 0.0427], ["Si", 0.9542, 0.2484, 0.9861], ["Ge", 0.2689, 0.9874, 0.999], ["Si", 0.0473, 0.7102, 0.0016], ["Ge", 0.2145, 0.5518, 0.0016], ["Si", 0.5325, 0.2359, 0.9972], ["Ge", 0.7279, 0.0072, 0.0016], ["Si", 0.4761, 0.7715, 0.0025], ["Ge", 0.7674, 0.4857, 0.9979], ["Y", 0.9911, 0.1427, 0.5592], ["O", 0.798, 0.1892, 0.5654], ["O", 0.5355, 0.4315, 0.8689], ["O", 0.0033, 0.8605, 0.7819], ["Y", 0.4246, 0.6962, 0.535], ["O", 0.6025, 0.4165, 0.6475], ["O", 0.1468, 0.0471, 0.6972], ["O", 0.4137, 0.0626, 0.6514], ["O", 0.0612, 0.3508, 0.8752], ["O", 0.4933, 0.3166, 0.9557], ["Y", 0.8629, 0.3919, 0.8945], ["Y", 0.8367, 0.8199, 0.5516], ["O", 0.2993, 0.9082, 0.8734], ["O", 0.7439, 0.2325, 0.8821], ["Y", 0.5474, 0.2035, 0.893], ["O", 0.3501, 0.2011, 0.8786], ["Y", 0.5945, 0.0878, 0.7123], ["O", 0.2543, 0.1907, 0.4933], ["Y", 0.482, 0.2545, 0.6361], ["O", 0.476, 0.2629, 0.7076], ["O", 0.2841, 0.7871, 0.4883], ["O", 0.3427, 0.8733, 0.5733], ["O", 0.4648, 0.8463, 0.8162], ["Y", 0.6506, 0.5572, 0.8206], ["O", 0.0251, 0.0283, 0.8815], ["Y", 0.628, 0.129, 0.538], ["O", 0.5093, 0.6914, 0.6], ["O", 0.6653, 0.9541, 0.5703], ["O", 0.1276, 0.549, 0.6209], ["O", 0.6243, 0.1278, 0.9779], ["Y", 0.7981, 0.0119, 0.6303], ["O", 0.4576, 0.9943, 0.4934], ["Y", 0.2445, 0.5487, 0.7492], ["O", 0.7956, 0.7594, 0.6184], ["Y", 0.9954, 0.0344, 0.8123], ["Y", 0.2759, 0.2646, 0.5628], ["O", 0.63, 0.116, 0.4596], ["O", 0.033, 0.352, 0.712], ["O", 0.981, 0.6873, 0.5599], ["Y", 0.3037, 0.6588, 0.6342], ["O", 0.7432, 0.7054, 0.4946], ["O", 0.3502, 0.5438, 0.6891], ["O", 0.7387, 0.4831, 0.573], ["Y", 0.1231, 0.8726, 0.9046], ["O", 0.5291, 0.1909, 0.8193], ["O", 0.3824, 0.6583, 0.8909], ["Y", 0.6728, 0.599, 0.6279], ["O", 0.8051, 0.4303, 0.8274], ["O", 0.8835, 0.3798, 0.9788], ["O", 0.6047, 0.4031, 0.7767], ["Y", 0.8045, 0.7202, 0.9191], ["O", 0.248, 0.7546, 0.756], ["Y", 0.159, 0.1778, 0.8963], ["O", 0.7806, 0.9259, 0.9558], ["O", 0.2693, 0.3394, 0.7614], ["Y", 0.2383, 0.973, 0.6342], ["O", 0.7346, 0.3007, 0.4895], ["Y", 0.7756, 0.3241, 0.6196], ["Y", 0.7635, 0.804, 0.7162], ["Y", 0.7441, 0.4959, 0.5073], ["O", 0.9362, 0.9662, 0.581], ["O", 0.5337, 0.5467, 0.4908], ["O", 0.4739, 0.2248, 0.5646], ["O", 0.7673, 0.7037, 0.788], ["Y", 0.0921, 0.3414, 0.7994], ["O", 0.0948, 0.2791, 0.9992], ["Y", 0.3147, 0.7136, 0.8284], ["O", 0.5427, 0.7094, 0.9613], ["O", 0.7965, 0.0466, 0.8248], ["O", 0.9514, 0.2099, 0.7825], ["O", 0.0166, 0.7526, 0.9524], ["Y", 0.2945, 0.1837, 0.7154], ["O", 0.9311, 0.5833, 0.8878], ["Y", 0.2637, 0.9786, 0.518], ["O", 0.6286, 0.9117, 0.7535], ["Y", 0.3699, 0.0524, 0.8253], ["O", 0.1299, 0.6156, 0.4641], ["O", 0.2432, 0.494, 0.8297], ["O", 0.7175, 0.5243, 0.9445], ["Y", 0.146, 0.5358, 0.8893], ["O", 0.385, 0.8739, 0.9788], ["O", 0.0484, 0.0263, 0.4949], ["Y", 0.4301, 0.843, 0.7397], ["O", 0.6822, 0.6127, 0.7013], ["Y", 0.0811, 0.8542, 0.7177], ["O", 0.9468, 0.1858, 0.9393], ["O", 0.9475, 0.6968, 0.7051], ["Y", 0.82, 0.0478, 0.8977], ["O", 0.3903, 0.0357, 0.7506], ["O", 0.2643, 0.5073, 0.9487], ["O", 0.949, 0.487, 0.4909], ["Y", 0.6786, 0.878, 0.8232], ["O", 0.3726, 0.3794, 0.4633], ["O", 0.2704, 0.2821, 0.6364], ["Y", 0.7342, 0.245, 0.8026], ["O", 0.0877, 0.3387, 0.566], ["O", 0.6621, 0.1624, 0.6418], ["Y", 0.954, 0.6959, 0.82], ["Y", 0.515, 0.8959, 0.6198], ["O", 0.8872, 0.4844, 0.6509], ["O", 0.2942, 0.5786, 0.5575], ["Y", 0.9407, 0.1617, 0.7112], ["Y", 0.4195, 0.3716, 0.8138], ["O", 0.0366, 0.5379, 0.7754], ["O", 0.1419, 0.7961, 0.6493], ["O", 0.8711, 0.8823, 0.4668], ["O", 0.1923, 0.0861, 0.5736], ["O", 0.1754, 0.1396, 0.8211], ["Y", 0.4864, 0.5252, 0.9272], ["O", 0.6406, 0.7143, 0.8744], ["O", 0.8968, 0.9607, 0.695], ["O", 0.6503, 0.9207, 0.6697], ["O", 0.7511, 0.1926, 0.731], ["O", 0.8641, 0.8376, 0.8685], ["Y", 0.8948, 0.5133, 0.7232], ["Y", 0.0821, 0.365, 0.6426], ["Y", 0.1002, 0.5407, 0.5467], ["O", 0.1981, 0.0263, 0.9502], ["O", 0.1294, 0.7181, 0.8588], ["O", 0.4329, 0.5722, 0.7797], ["O", 0.5924, 0.9969, 0.8846], ["Y", 0.5314, 0.4679, 0.7152], ["Y", 0.9806, 0.6799, 0.6328], ["O", 0.3821, 0.8224, 0.6691], ["Y", 0.4794, 0.835, 0.9016], ["O", 0.9417, 0.2051, 0.6377]]}, "definitions": "The barrier for holes is the channel's valence edge less the insulator's, and that for electrons is the insulator's conduction edge less the channel's. By our own rule, the glass's valence edge passes over one filled level for every 20 anions, which in oxides usually puts it 0.2 to 0.7 eV under the highest, and with nitrogen can put it further. Its conduction edge passes over up to as many empty levels that are spread over fewer than ten atoms.", "run_times": ["r²SCAN and HSE06 on the channel's crystal in our DFT code (8 atoms): 120 s on 16 vCPUs (Intel Xeon).", "melt, quench and vibrations of the glass with PET-MAD, 6 runs (100 atoms): 794 to 1,457 s each on 4 vCPUs (AMD EPYC, Intel Xeon).", "r²SCAN relaxation of the glass in our DFT code, 6 runs (100 atoms): 71 to 793 s each on 16 vCPUs (AMD EPYC, Intel Xeon).", "levels of the glass in our DFT code, once with HSE06 and twice with dielectric-dependent PBE0, 6 runs (100 atoms): 268 to 374 s each on 16 vCPUs (AMD EPYC, Intel Xeon).", "melt and quench of the insulator on the channel with PET-MAD, 10 runs (214 atoms): 594 to 1,155 s each on 16 vCPUs (AMD EPYC, Intel Xeon).", "r²SCAN relaxation of the stack in our DFT code, 10 runs (214 atoms): 124 to 294 s each on 16 vCPUs (AMD EPYC, Intel Xeon)."]}